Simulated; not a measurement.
{"formula": "BaLa2NiO5", "space_group": "Immm", "property": "band gap", "method": {"name": "HSE06, without phonons or spin–orbit coupling", "program": "dft", "known_error": "In our tests on 44 magnetic insulators of 3d metals, HSE06 missed the measured gap, mostly an edge of absorption, by 0.7 eV on average, and was usually too wide."}, "notes": ["Whether the gap is direct is judged in the zone of the magnetic cell, which is twice as large as the crystal's primitive cell and folds its bands.", "Excitations within a partly filled d shell can absorb light far below this gap.", "The remaining notes are on the crystal's structure and ground state.", "r²SCAN+U can choose the wrong magnetic order, or give one to a crystal that really has none."], "structure": {"cell": {"a": 3.888, "b": 6.038, "c": 11.851}, "sites": [["Ba", "2a", 0, 0, 0], ["La", "4j", 0.5, 0, 0.2979], ["Ni", "2c", 0.5, 0.5, 0], ["O", "2d", 0.5, 0, 0.5], ["O", "8l", 0, 0.2422, 0.3584]], "relaxed_in": "r²SCAN+U (U = 2.4 eV on Ni)", "starting_structure": "a calculated one from the Open Quantum Materials Database"}, "values": {"band_gap_eV": 3.52, "gap_type": "indirect", "least_direct_gap_eV": 3.67, "sizes_of_the_largest_moments_within_atomic_spheres_μB": {"Ni": 1.65}}, "ground_state": {"method": "r²SCAN+U", "program": "dft", "energy_above_hull_meV_per_atom": 0, "band_gap_eV": 2.59, "magnetic_order": "antiferromagnetic"}, "run_times": {"this_property": ["HSE06 single point with band energies (18 atoms, 3×3×3 k-mesh, bands at 6 k-points, spin-polarised): 44 s on 16 vCPUs (AMD EPYC)."]}}